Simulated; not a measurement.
{"formula": "MoRh", "space_group": "Pmma", "property": "electric field gradients and quadrupole couplings", "method": {"name": "r²SCAN", "program": "dft", "known_error": "In our tests on 74 crystals, 83 quadrupole couplings of various elements lay typically 10% from the measured ones, and within 25% four times in five, though small ones can be far off."}, "notes": ["The gradients are for atoms at rest. Vzz is the tensor's principal value of largest size. A coupling is the size of eQVzz/h, for the isotope's tabulated quadrupole moment Q (Stone, IAEA, INDC(NDS)-0833, 2021)."], "caution": "Some of these results are doubtful; see the notes after them.", "values": {"sites": {"Mo": {"Vzz_1e21_V_per_m2": -4.92, "asymmetry": 0.05, "Vzz_axis": "along a", "isotope": "95Mo", "quadrupole_coupling_size_MHz": 2.62, "highest_NQR_line_MHz": 0.785}, "Rh": {"Vzz_1e21_V_per_m2": 1.67, "asymmetry": 0.76}}}, "structure": {"cell": {"a": 4.406, "b": 2.734, "c": 4.807}, "sites": [["Mo", "2e", 0.25, 0, 0.1709], ["Rh", "2f", 0.25, 0.5, 0.6738]], "relaxed_in": "r²SCAN", "starting_structure": "a calculated one from the Materials Project"}, "ground_state": {"method": "r²SCAN", "program": "dft", "energy_above_hull_meV_per_atom": 0, "magnetic_order": "none"}, "notes_on_the_results": {"notes": ["By Löwdin's projections, Mo's d orbitals hold 5.24 electrons, and dxy + dx²−y² − (dxz + dyz)/2 − dz² is −0.04, with z along the axis of Vzz. These counts move charge from anions to cations, so they compare only between sites with like neighbours, and to about 0.03 electron. A positive imbalance makes Vzz more positive, but uneven p orbitals, which aren't counted, often outweigh it.", "At Rh, a coarser mesh of k-points may change the gradient by up to a quarter, or by 0.04 × 10²¹ V/m² where it is small."]}, "run_times": {"this_property": ["r²SCAN single point with electric field gradients, 2 runs (4 atoms): 14 s (6,552 k-points) and 29 s (16,704 k-points) on 16 vCPUs (AMD EPYC).", "r²SCAN single point (4 atoms, 3,520 k-points): 30 s on 4 vCPUs (Intel Xeon).", "Together these used 13 vCPU-minutes."]}}